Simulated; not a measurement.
{"formula": "Ca2ScNi7P3", "space_group": "I-4m2", "property": "Bader charges", "method": {"name": "r²SCAN, with Bader's analysis of the density", "program": "our DFT code", "known_error": "In our tests on over 100 crystals, our DFT code's and VASP's mean charges of an element differed by 0.01 e in the median, and by about 0.3 e at most, in perchlorates, where our DFT code's match a calculation with all the electrons."}, "notes": ["Sites are numbered by element in the order of the structure's list, and are given only where an element's atoms differ by 0.05 e or more.", "A Bader charge is not an oxidation state: in a salt it's usually smaller, and in an alloy it also counts how the atoms share the space.", "Our own script averages the atoms' charges, and gives any maximum of the density on a bond between two like atoms of a non-metal or metalloid to those atoms.", "Electrons between the atoms, as in an electride, count as an atom's unless the density has a maximum there."], "structure": {"cell": {"a": 3.854, "c": 24.785}, "sites": [["Ca", "4e", 0, 0, 0.1641], ["Sc", "2a", 0, 0, 0], ["Ni", "2b", 0, 0, 0.5], ["Ni", "4e", 0, 0, 0.291], ["Ni", "4f", 0, 0.5, 0.0705], ["Ni", "4f", 0, 0.5, 0.5712], ["P", "2c", 0, 0.5, 0.25], ["P", "4e", 0, 0, 0.3814]], "relaxed_in": "r²SCAN", "starting_structure": "a calculated one, made by putting other elements into a structure from the Materials Project or the Crystallography Open Database and relaxing it with the learned potential PET-OMat"}, "values": {"mean_charges_e": {"Ca": 1.38, "Sc": 1.53, "Ni": -0.26, "P": -0.81}, "charges_of_unlike_sites_e": {"Ni1": -0.43, "Ni2": -0.16, "Ni3": -0.28, "Ni4": -0.27, "P1": -0.9, "P2": -0.77}, "mean_basin_volumes_Å3": {"Ca": 11.9, "Sc": 9.6, "Ni": 13.9, "P": 17.7}}, "ground_state": {"method": "r²SCAN", "program": "our DFT code", "energy_above_hull_meV_per_atom": 40, "magnetic_order": "none"}, "run_times": {"this_property": ["Our DFT code, r²SCAN single point with Bader charges (13 atoms, 484 k-points): 97 s on 4 vCPUs (AMD EPYC)."]}}